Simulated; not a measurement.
{"formula": "Rb2CoRh2S4", "space_group": "Fmmm", "property": "Bader charges", "method": {"name": "r²SCAN, with Bader's analysis of the density", "program": "our DFT code", "known_error": "In our tests on over 100 crystals, our DFT code's and VASP's mean charges of an element differed by 0.01 e in the median, and by about 0.3 e at most, in perchlorates, where our DFT code's match a calculation with all the electrons."}, "notes": ["A Bader charge is not an oxidation state: in a salt it's usually smaller, and in an alloy it also counts how the atoms share the space.", "Our own script averages the atoms' charges, and gives any maximum of the density on a bond between two like atoms of a non-metal or metalloid to those atoms.", "The remaining notes are on the crystal's structure and ground state.", "r²SCAN's large moments can open a gap in a chalcogenide or pnictide of Fe, Co or Ni that is really a metal, as FeSe is, though a real gap may also be over twice as wide.", "r²SCAN can choose the wrong magnetic order, or give one to a crystal that really has none."], "caution": "The crystal's structure or ground state is in some doubt; see the notes after the results.", "values": {"mean_charges_e": {"Rb": 0.82, "Co": 0.68, "Rh": 0.26, "S": -0.71}, "mean_basin_volumes_Å3": {"Rb": 27.2, "Co": 12.7, "Rh": 19.3, "S": 26.4}}, "structure": {"cell": {"a": 6.034, "b": 9.975, "c": 14.031}, "sites": [["Rb", "8i", 0, 0, 0.3401], ["Co", "4a", 0, 0, 0], ["Rh", "8e", 0.25, 0.25, 0], ["S", "16m", 0, 0.1603, 0.1092]], "relaxed_in": "r²SCAN", "starting_structure": "a calculated one from the Open Quantum Materials Database"}, "ground_state": {"method": "r²SCAN", "program": "our DFT code", "energy_above_hull_meV_per_atom": 0, "magnetic_order": "ferromagnetic", "kind_of_order_is_decided_in_this_method": false}, "notes_on_the_results": {"notes": ["The remaining notes are on the crystal's structure and ground state.", "The magnetic order is undecided, since the lowest states are too close to rank with confidence.", "The gap depends on the order: in r²SCAN and on the same k-points, another state, with opposed spins and no net moment, has a gap that is 0.07 eV wider."]}, "run_times": {"this_property": ["Our DFT code, r²SCAN single point with Bader charges (9 atoms, 192 k-points, spin-polarised): 1.9 min on 4 vCPUs (Intel Xeon)."]}}